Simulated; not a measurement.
{"formula": "LiScI4", "space_group": "C2/m", "property": "band gap", "method": {"name": "HSE06, without phonons or spin–orbit coupling, but for the values that name the coupling", "program": "dft", "known_error": "In our tests on 150 semiconductors to which it gave 1 to 4 eV, HSE06 missed the measured gap by 0.3 eV on average, and was up to about 1 eV too narrow in ionic ones."}, "notes": ["The change that spin–orbit coupling makes to the gap is from HSE06 made self-consistent with it.", "In our tests on 16 gaps under 4 eV, HSE06 with the coupling was 0.2 eV narrower than measured on average, and it can be 1 eV narrower in an ionic crystal.", "Coordinates of k are in the reciprocal axes of the conventional cell."], "values": {"band_gap_eV": 2.54, "gap_type": "indirect, but nearly direct", "valence_top_at": "zone-boundary point k = (0, 0, 0.5)", "conduction_bottom_at": "Γ", "least_direct_gap_eV": 2.56, "least_direct_gap_at": "zone-boundary point k = (0, 0, 0.5)", "band_gap_with_spin_orbit_eV": 2.2, "gap_type_with_spin_orbit": "direct, or nearly so", "least_direct_gap_with_spin_orbit_eV": 2.2}, "structure": {"cell": {"a": 15.391, "b": 4.155, "c": 7.219, "beta": 117.82}, "sites": [["Li", "2a", 0, 0, 0], ["Sc", "2d", 0, 0.5, 0.5], ["I", "4i", 0.1257, 0, 0.784], ["I", "4i", 0.3813, 0, 0.7043]], "relaxed_in": "r²SCAN+rVV10", "starting_structure": "a calculated one from the Alexandria database"}, "ground_state": {"method": "r²SCAN+rVV10", "program": "dft", "energy_above_hull_meV_per_atom": 11, "band_gap_eV": 1.81, "band_gap_with_spin_orbit_eV": 1.51, "magnetic_order": "none"}, "run_times": {"this_property": ["HSE06 single point with band energies, 2 runs (6 atoms): 8 s (30 k-points, bands at 1 k-point) and 11 s (48 k-points, bands at 3 k-points) on 16 vCPUs (AMD EPYC).", "HSE06+SOC single point with band energies (6 atoms, 30 k-points, bands at 1 k-point): 80 s on 16 vCPUs (Intel Xeon).", "Together these used 26 vCPU-minutes."]}}